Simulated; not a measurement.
{"formula": "BaHgNpBr6", "space_group": "P312", "property": "refractive index and optical absorption", "method": {"name": "r²SCAN+rVV10 by independent particles, moved to HSE06's gap, without excitons, local fields, phonons or spin–orbit coupling", "program": "dft", "known_error": "We have no test on magnets, and in our tests on 54 other crystals with direct gaps over 1.2 eV, it missed the refractive index measured below the gap by 3% on average."}, "notes": ["In a magnet one shift for all transitions is crude, and those within an ion's own shell, which colour many such crystals, are missing. With Np, spin–orbit coupling could lower the edge by anything from almost nothing to about 1.2 eV, and no value from this spectrum is corrected for that. If p, d or f levels of Hg and Np form a band edge, spin–orbit coupling mixes them, which can brighten a weak or forbidden transition, though not one that parity forbids. r²SCAN+rVV10 misplaces the f levels of Np, so the transitions from or to them are unreliable.", "Spin–orbit coupling, which is left out, splits a partly filled f shell, and may change the gap and this spectrum markedly.", "The onsets share the error of HSE06's gap. We have no test on such magnets, and in our tests on four magnetic dioxides of actinides HSE06 missed the measured gap by 0.3 eV on average.", "The remaining notes are on the crystal's structure and ground state.", "A partly filled 5f shell has several states in r²SCAN, and a calculation can end in one that is up to 0.1 eV per atom above the lowest, with another gap and another ranking of the magnetic orders.", "The ground state's moments on neptunium are the spins alone, without the orbital moments that spin–orbit coupling brings. The real moments on neptunium, and their order, may be quite different, or they may vanish.", "r²SCAN puts the filled 5f levels of neptunium too high and the empty ones too low, so the real gap may be much wider than r²SCAN's, as it was by 1.5 to 2 eV in our tests of three dioxides.", "r²SCAN+rVV10 can choose the wrong magnetic order, or give one to a crystal that really has none."], "caution": "The crystal's structure or ground state is in some doubt; see the notes after the results.", "structure": {"cell": {"a": 7.995, "c": 6.73}, "sites": [["Ba", "1a", 0, 0, 0], ["Hg", "1d", "1/3", "2/3", 0.5], ["Np", "1e", "2/3", "1/3", 0], ["Br", "6l", 0.3751, 0.061, 0.7601]], "relaxed_in": "r²SCAN+rVV10", "starting_structure": "a calculated one from the Alexandria database"}, "values": {"refractive_index_at_long_wavelengths": 2.03, "electronic_permittivity": 4.12, "refractive_index_at_589_nm": 1.85, "refractive_index_at_589_nm_by_polarisation": {"across c": 1.86, "along c": 1.83}, "birefringence_at_long_wavelengths": 0.023, "birefringence_at_589_nm": 0.031, "abbe_number": null, "onset_of_direct_absorption_at_1_per_μm_eV": 1.29, "onset_above_band_gap_eV": 0.15, "onset_of_direct_absorption_at_10_per_μm_eV": 1.36, "direct_absorption_at_589_nm_per_μm": 0.32, "efficiency_of_an_ideal_solar_cell_0.5_μm_thick_by_direct_absorption_percent": 15.6}, "ground_state": {"method": "r²SCAN+rVV10", "program": "dft", "energy_above_hull_meV_per_atom": 191, "magnetic_order": "ferromagnetic", "kind_of_order_is_decided_in_this_method": false}, "notes_on_the_results": {"notes": ["Every transition is moved up by 0.55 eV, which makes the least direct gap 1.29 eV, as in HSE06. The band gap in HSE06 is 1.14 eV, and without a phonon or the flip of a spin nothing is absorbed between the two.", "The transition across r²SCAN+rVV10's least direct gap, at A, is weak: its Kane energy 2|p|²/m is 0.03 eV, as a mean over polarisations (0.05 across c and 0.00 along c). That is summed over the 2 transitions within about 0.03 eV of the lowest. No transition at that point up to 3.0 eV higher has a mean Kane energy of 1 eV. But absorption is strong just above that gap, so the transition across the least direct gap doesn't describe the edge.", "Up to 8 eV, the mean ε₂, smoothed by 0.1 eV, has 5 peaks, of which the lowest in energy and the most prominent are 4.5 at 1.4 eV, 0.82 at 2.5 eV, 1.0 at 3.2 eV and 3.6 at 5.1 eV.", "Light of 589 nm lies above the direct gap, so the index there is the real part of a complex one, which we haven't tested and which can change fast with the wavelength. The mean index doesn't rise from 656 nm to 486, where it is 1.75 and 1.67, so it has no Abbe number.", "Sunlight (AM1.5G) offers 42.7 mA/cm² above the band gap of 1.14 eV, of which a film 500 nm thick on a mirror, with no reflection at its front, absorbs 20.4 by direct transitions. With only the radiative loss of a perfect absorber with that gap, a film's efficiency would be 15.6%.", "The remaining notes are on the crystal's structure and ground state.", "The crystal's relaxation moved far from the starting structure.", "The crystal's strongest bonds, judged by their lengths, formed layers before its relaxation, and now form a three-dimensional network.", "The magnetic order is undecided, since the lowest states are too close to rank with confidence.", "The gap depends on the order: in r²SCAN+rVV10 and on the same k-points, another state, with opposed spins and no net moment, has a gap that is 0.08 eV wider."]}, "run_times": {"this_property": ["HSE06 single point with band energies, 2 runs (9 atoms, 3×3×3 k-mesh, bands at 5 k-points, spin-polarised): 2.5 to 5.1 min each on 16 vCPUs (Intel Xeon).", "PBEsol+U single point, 3 runs (9 atoms, 12 k-points, spin-polarised): 8 to 42 s each on 4 vCPUs, summing to 62 s.", "PBEsol+U search for the lowest filling of the orbitals (9 atoms, 12 k-points, spin-polarised, light settings): 26 s on 4 vCPUs (AMD EPYC).", "r²SCAN+rVV10 single point with independent-particle optics, 2 runs (9 atoms, 192 k-points, spin-polarised): 60 s (1 k-point for the optics, 34 empty bands) and 4.3 min (80 empty bands, k·p interpolation between the k-points) on 16 vCPUs (Intel Xeon).", "Together these used 3.6 vCPU-hours."]}}